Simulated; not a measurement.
{"material": "amorphous SiO₂/largely crystalline HfO₂ with an oxide layer of Sc, at 3.6×10¹⁴ cations/cm²", "family": "thinner and thicker dipole layers between amorphous silica and largely crystalline hafnia", "design": {"dopant": "Sc", "codopant": null, "share": 50, "cations": 4}, "added_cations_1e14_per_cm2": {"Sc": 3.63}, "method": "Learned potentials made this structure. NEP89 quenched the two films, and PET-MAD relaxed them, and then, with every mass set to 25 u, melted the middle of the stack at 5000 K, held it at 3200 K for 4.5 ps, cooled it to 1400 K in 9 ps and then to 100 K, and relaxed it. r²SCAN at 500 eV (PAW, Γ point, dipole correction) then relaxed it for up to 12 steps, towards 0.12 eV/Å. Atoms tagged 0 stayed where the potentials put them, and those tagged 2 moved as one body. The undoped stacks' and crystalline oxides' values were calculated beforehand in the DFT code, with the same PAW files. A threshold shift is the vacuum step of a blank, which is the same stack with a layer of HfO₂, less this stack's. The blank's layer has as many cations as this one. What HSE06 adds to the blank is taken from a blank with eight. No cell was tested for whether bonds still join the silica to the hafnia.", "check_against_measurements": "At this dose the method failed its check. With La, Al and Y, mean shifts from the blank were 0.165 V off, where predicting no shift gives 0.166, though the three came out in the measured order. From the stack with no layer, which wasn't the check's zero, they were 0.05 V off. The measured values were interpolated or scaled from other doses, and the other elements and quantities are unchecked at this one. Measured with Sc alone, in other stacks: −0.05 V for a whole film of its oxide, with fixed charge taken out (Adachi et al., ECS Transactions 11(4), 157, 2007).", "limits": "There is no silicon channel, gate metal or fixed charge, and the layer was put at the interface by hand. The potentials have no explicit long-range electrostatics. PET-MAD's energies favour large dipoles more than r²SCAN's do, so it probably exaggerates differences between layers. The slab's free faces can set its gap. The melt's height is fixed by an assumed volume for each oxide, which the added thickness mostly repeats.", "note": "This is one small glass. Its step scatters from glass to glass by 0.6 to 1.2 V, depending on the layer, so only the mean of many is a prediction. A state's shares are as the DFT code divides it among the atoms, and another division would give other shares.", "zero_of_the_shifts": "The blank only adds HfO₂ to HfO₂, which should shift nothing, yet its vacuum step lies 0.21 ± 0.05 V from that of the stack with no layer, for an unknown cause. So the zero of these shifts is unsure by about that much, and those from the blank were mostly more negative than the measured ones. This layer's mean shift is negative from the blank and positive from the stack with no layer, so the calculation doesn't show which way it moves a threshold.", "threshold_shift_of_all_cells_V": {"mean": -0.007, "standard_error": 0.067, "cells": 128, "mean_from_the_stack_with_no_layer": 0.206}, "r2SCAN": {"vacuum_step_hafnia_less_silica_eV": -1.809, "slab_gap_eV": 4.264, "highest_filled_state_shares": {"O": 0.94, "Si": 0.02, "Hf": 0.02, "Sc": 0.02}, "lowest_empty_state_shares": {"O": 0.39, "Si": 0.0, "Hf": 0.61, "Sc": 0.0}, "threshold_shift_V": 0.149, "largest_force_left_eV_per_angstrom": 0.055, "dopants": {"Sc": {"effective_coordination_number": 4.13, "oxygen_bond_angstrom": 2.027, "share_of_its_oxygens_on_Si": 0.62, "share_of_its_oxygens_on_Hf": 0.54}}, "Si_O_Si_bridges": 42, "oxygens_on_one_Si": 12, "O_O_bonds": 0}, "structure_from_the_learned_potentials": {"cell_angstrom": [10.5, 10.5, 28.0], "elements": "O Si O O O O Si O O O Si O O O Si O O Si O Si O Si O O O Si O Si Si O Si Si O O O O Si O O O O O Si O O O O O Si Si Si Si O O O O O O O O Si O O Si Si Si O O Si O Si O O Hf O Hf Hf Hf Hf O Hf O Hf Hf O O Hf O Hf O Hf O Hf O O Hf O O O Hf O Hf O O O O O O O O O O Hf O O O O O O O O O O O Hf Hf Hf O Hf O O Hf O O O O Hf O Hf O Hf O O O O Sc Sc Sc O O O Sc O O", "tags": "0101000010011010010001010111010000100011110111101101010110111110100100111122112212211212121122221111122122211221212221111222122111121211122221211111111111", "positions_angstrom": [[2.121, 7.28, 5.447], [6.538, 8.972, 10.152], [10.264, 1.556, 8.182], [7.072, 6.362, 13.203], [2.691, 8.242, 7.937], [8.355, 8.876, 7.002], [4.831, 10.38, 6.331], [0.05, 10.174, 6.222], [7.165, 2.276, 11.367], [6.27, 8.581, 8.57], [0.687, 0.964, 6.959], [1.016, 1.064, 12.508], [1.22, 2.466, 10.273], [10.127, 7.461, 5.818], [1.812, 10.377, 13.264], [0.096, 8.623, 8.234], [5.405, 4.219, 6.597], [4.609, 5.052, 10.198], [1.073, 3.748, 7.787], [0.381, 2.865, 8.942], [3.674, 9.359, 5.753], [9.752, 4.493, 10.962], [3.021, 3.514, 5.924], [7.404, 7.795, 10.879], [0.8, 4.905, 5.464], [2.907, 2.147, 15.074], [9.356, 7.24, 12.858], [5.64, 2.646, 11.768], [0.868, 6.426, 6.031], [4.961, 3.494, 10.58], [1.425, 3.586, 6.212], [3.498, 0.993, 8.554], [4.831, 1.484, 5.857], [4.603, 10.494, 7.924], [9.542, 1.175, 10.748], [6.742, 6.724, 6.84], [9.913, 8.779, 6.772], [4.023, 2.496, 8.156], [3.353, 0.662, 10.097], [10.01, 3.333, 12.133], [8.506, 0.732, 12.984], [8.45, 5.361, 11.33], [6.857, 8.356, 7.084], [2.993, 5.215, 10.112], [2.522, 6.169, 12.582], [9.651, 3.796, 9.515], [5.127, 5.992, 11.374], [1.055, 6.288, 7.65], [1.989, 6.101, 11.046], [8.027, 6.823, 11.987], [1.317, 7.613, 8.54], [8.525, 0.567, 14.628], [0.813, 2.128, 5.809], [3.013, 9.836, 12.318], [2.126, 0.716, 7.701], [7.398, 10.307, 10.512], [4.904, 1.211, 12.065], [6.137, 9.443, 6.088], [7.685, 4.385, 15.057], [1.61, 7.42, 10.126], [4.126, 10.468, 11.339], [0.544, 5.398, 11.103], [2.403, 4.529, 16.881], [5.452, 5.758, 7.211], [8.098, 0.944, 11.433], [3.242, 7.932, 6.419], [4.287, 6.706, 6.604], [5.096, 9.261, 10.859], [4.372, 2.923, 6.613], [5.309, 5.519, 8.817], [0.229, 1.974, 11.493], [0.456, 6.029, 15.081], [4.212, 9.828, 18.899], [7.719, 5.513, 16.838], [2.472, 3.378, 20.532], [4.223, 4.793, 21.017], [2.411, 3.188, 18.346], [9.343, 3.112, 18.446], [4.222, 10.04, 21.031], [5.977, 5.905, 20.737], [4.205, 5.831, 17.154], [9.471, 3.375, 20.536], [0.722, 4.79, 21.017], [2.468, 8.368, 18.394], [4.189, 7.305, 18.602], [2.472, 0.653, 20.735], [9.595, 8.432, 18.467], [4.221, 8.666, 22.503], [9.836, 8.229, 14.692], [7.718, 3.417, 22.49], [4.162, 0.427, 17.067], [5.856, 4.175, 16.82], [9.473, 2.124, 22.119], [2.472, 8.627, 20.547], [4.219, 3.421, 22.488], [0.723, 10.038, 21.031], [0.678, 9.845, 18.847], [4.48, 1.925, 15.499], [0.771, 4.467, 18.898], [0.637, 5.813, 17.286], [4.28, 2.001, 18.351], [7.724, 4.79, 21.021], [0.722, 6.225, 22.548], [7.754, 9.276, 18.8], [4.223, 0.982, 22.548], [5.97, 3.38, 20.533], [5.97, 8.628, 20.548], [7.308, 1.447, 15.172], [7.65, 4.558, 18.85], [0.723, 0.98, 22.549], [0.725, 3.419, 22.488], [9.16, 6.622, 17.842], [2.473, 7.372, 22.127], [4.24, 5.781, 15.028], [7.728, 6.224, 22.551], [9.472, 0.647, 20.74], [5.974, 0.653, 20.737], [0.835, 7.236, 18.77], [8.546, 6.764, 15.427], [9.588, 4.311, 16.898], [0.485, 1.933, 18.273], [9.474, 5.903, 20.733], [9.471, 8.624, 20.546], [4.222, 6.226, 22.547], [6.024, 3.112, 18.509], [7.721, 10.038, 21.033], [5.973, 2.128, 22.118], [2.47, 3.437, 14.274], [0.697, 0.388, 16.925], [7.668, 2.039, 18.24], [2.259, 1.888, 16.602], [2.473, 2.129, 22.117], [2.485, 9.824, 16.919], [2.471, 5.905, 20.732], [6.182, 6.799, 17.244], [10.306, 8.968, 16.611], [5.89, 8.544, 18.327], [7.723, 0.979, 22.553], [9.474, 7.371, 22.127], [0.723, 8.666, 22.503], [5.974, 7.374, 22.128], [5.618, 9.707, 16.758], [7.718, 8.665, 22.504], [4.153, 4.527, 18.841], [9.905, 0.953, 15.474], [6.235, 2.992, 15.046], [9.051, 5.407, 14.138], [2.316, 5.425, 14.447], [2.437, 6.961, 16.841], [8.36, 9.462, 14.735], [0.874, 9.221, 13.832], [5.273, 5.637, 13.244], [5.603, 3.557, 13.138], [2.506, 0.687, 14.483]]}, "structure_after_r2SCAN": {"cell_angstrom": [10.5, 10.5, 28.0], "elements": "O Si O O O O Si O O O Si O O O Si O O Si O Si O Si O O O Si O Si Si O Si Si O O O O Si O O O O O Si O O O O O Si Si Si Si O O O O O O O O Si O O Si Si Si O O Si O Si O O Hf O Hf Hf Hf Hf O Hf O Hf Hf O O Hf O Hf O Hf O Hf O O Hf O O O Hf O Hf O O O O O O O O O O Hf O O O O O O O O O O O Hf Hf Hf O Hf O O Hf O O O O Hf O Hf O Hf O O O O Sc Sc Sc O O O Sc O O", "tags": "0101000010011010010001010111010000100011110111101101010110111110100100111122112212211212121122221111122122211221212221111222122111121211122221211111111111", "positions_angstrom": [[2.121, 7.28, 5.447], [6.461, 8.944, 10.15], [10.264, 1.556, 8.182], [6.875, 6.258, 13.151], [2.691, 8.242, 7.937], [8.355, 8.876, 7.002], [4.831, 10.38, 6.331], [0.05, 10.174, 6.222], [7.033, 2.26, 11.337], [6.27, 8.581, 8.57], [0.687, 0.964, 6.959], [0.866, 0.938, 12.449], [1.177, 2.438, 10.289], [10.127, 7.461, 5.818], [1.665, 10.255, 13.204], [0.096, 8.623, 8.234], [5.405, 4.219, 6.597], [4.523, 5.011, 10.134], [1.073, 3.748, 7.787], [0.381, 2.865, 8.942], [3.674, 9.359, 5.753], [9.708, 4.473, 10.972], [3.021, 3.514, 5.924], [7.287, 7.73, 10.851], [0.8, 4.905, 5.464], [2.666, 2.058, 14.997], [9.162, 7.161, 12.829], [5.499, 2.612, 11.725], [0.868, 6.426, 6.031], [4.85, 3.452, 10.518], [1.425, 3.586, 6.212], [3.498, 0.993, 8.554], [4.831, 1.484, 5.857], [4.603, 10.494, 7.924], [9.425, 1.199, 10.687], [6.742, 6.724, 6.84], [9.913, 8.779, 6.772], [4.023, 2.496, 8.156], [3.294, 0.63, 10.081], [9.959, 3.293, 12.121], [8.404, 0.735, 12.927], [8.356, 5.273, 11.338], [6.857, 8.356, 7.084], [2.9, 5.155, 10.043], [2.542, 6.065, 12.552], [9.656, 3.813, 9.507], [5.021, 5.968, 11.3], [1.055, 6.288, 7.65], [1.947, 6.051, 11.025], [7.848, 6.727, 11.955], [1.317, 7.613, 8.54], [8.295, 0.499, 14.546], [0.813, 2.128, 5.809], [2.904, 9.75, 12.281], [2.126, 0.716, 7.701], [7.32, 10.274, 10.502], [4.79, 1.17, 12.059], [6.137, 9.443, 6.088], [7.42, 4.307, 14.992], [1.596, 7.392, 10.129], [4.029, 10.418, 11.331], [0.469, 5.418, 11.16], [2.128, 4.424, 16.778], [5.452, 5.758, 7.211], [7.993, 0.948, 11.383], [3.242, 7.932, 6.419], [4.287, 6.706, 6.604], [5.016, 9.226, 10.85], [4.372, 2.923, 6.613], [5.309, 5.519, 8.817], [0.139, 1.926, 11.461], [0.225, 5.93, 14.998], [3.921, 9.732, 18.794], [7.442, 5.432, 16.753], [2.172, 3.254, 20.433], [3.922, 4.668, 20.919], [2.128, 3.087, 18.245], [9.054, 3.017, 18.344], [3.922, 9.915, 20.932], [5.676, 5.78, 20.638], [3.947, 5.729, 17.086], [9.171, 3.25, 20.437], [0.422, 4.666, 20.919], [2.179, 8.256, 18.294], [3.907, 7.208, 18.52], [2.172, 0.528, 20.636], [9.292, 8.333, 18.371], [3.921, 8.542, 22.404], [9.62, 8.15, 14.608], [7.418, 3.293, 22.391], [3.868, 0.314, 16.956], [5.582, 4.097, 16.746], [9.173, 2.0, 22.021], [2.171, 8.502, 20.449], [3.919, 3.296, 22.39], [0.423, 9.914, 20.932], [0.38, 9.741, 18.764], [4.23, 1.88, 15.456], [0.481, 4.366, 18.798], [0.348, 5.712, 17.198], [3.997, 1.893, 18.247], [7.424, 4.666, 20.922], [0.422, 6.1, 22.45], [7.455, 9.192, 18.713], [3.923, 0.857, 22.449], [5.669, 3.256, 20.435], [5.67, 8.503, 20.449], [7.043, 1.349, 15.059], [7.366, 4.447, 18.759], [0.423, 0.856, 22.45], [0.425, 3.294, 22.389], [8.865, 6.521, 17.784], [2.172, 7.247, 22.028], [4.005, 5.664, 14.992], [7.428, 6.1, 22.452], [9.172, 0.523, 20.641], [5.674, 0.528, 20.638], [0.54, 7.139, 18.668], [8.329, 6.676, 15.366], [9.311, 4.222, 16.798], [0.2, 1.843, 18.195], [9.174, 5.778, 20.634], [9.17, 8.5, 20.447], [3.922, 6.101, 22.448], [5.736, 3.002, 18.411], [7.421, 9.914, 20.934], [5.673, 2.004, 22.019], [2.22, 3.325, 14.171], [0.42, 0.291, 16.864], [7.381, 1.946, 18.116], [1.974, 1.796, 16.506], [2.173, 2.005, 22.018], [2.19, 9.719, 16.835], [2.171, 5.78, 20.634], [5.908, 6.717, 17.166], [10.014, 8.885, 16.534], [5.6, 8.454, 18.225], [7.423, 0.855, 22.454], [9.174, 7.246, 22.028], [0.422, 8.541, 22.404], [5.674, 7.249, 22.03], [5.315, 9.59, 16.642], [7.418, 8.54, 22.405], [3.862, 4.416, 18.753], [9.648, 0.88, 15.424], [5.977, 2.92, 14.965], [8.81, 5.305, 14.081], [2.095, 5.316, 14.412], [2.163, 6.856, 16.754], [8.146, 9.388, 14.59], [0.719, 9.101, 13.775], [5.01, 5.63, 13.17], [5.391, 3.541, 13.075], [2.344, 0.565, 14.436]]}, "run_times": ["melt and quench of 2 cells with the learned potential PET-MAD, 64 runs (154 atoms): 1,883 to 4,346 s each on 4 vCPUs (AMD EPYC, Intel Xeon).", "r²SCAN relaxation, 128 runs (154 atoms): 101 to 874 s each on 16 vCPUs (AMD EPYC, Intel Xeon).", "HSE06 single point, 4 runs (154 atoms): 328 to 434 s each on 16 vCPUs (AMD EPYC)."]}